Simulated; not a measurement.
{"formula": "RbGaSiO4", "space_group": "P31c", "property": "relaxed structure and formation energy", "method": {"name": "r²SCAN", "program": "dft", "known_error": "On oxides and halides in our tests, it missed measured formation enthalpies by 0.07 eV per atom and volumes by 1% on average. Its competing phases and elements may have used any of our builds. Put on one zero, their energies agreed within 0.13 meV per atom in nine of ten, but about one magnetic run in fifty ended in another state."}, "notes": ["A learned potential took the relaxation's first steps, and DFT finished it. No distortion of lower symmetry was looked for, except any that an order of spins or orbitals brings, so the crystal may be unstable against one.", "The hull is built from a list of measured and predicted phases of these elements, in the same method. Most of those were relaxed by a learned potential and then loosely by DFT, which in a few left the potential's cell as it was.", "A label such as O1 counts that element's sites, in the structure's order.", "The formation energy is relative to bcc Rb, α-Ga, diamond Si and O₂ molecules.", "The gap in r²SCAN is typically 20 to 30% too narrow, by our tests."], "structure": {"cell": {"a": 5.278, "c": 8.971}, "sites": [["Rb", "2a", 0, 0, 0], ["Ga", "2b", "1/3", "2/3", 0.1924], ["Si", "2b", "1/3", "2/3", 0.8086], ["O", "2b", "1/3", "2/3", 0.989], ["O", "6c", 0.0243, 0.3953, 0.7503]], "relaxed_in": "r²SCAN", "before_relaxation": {"source": "a calculated one, made by putting other elements into a structure from the Materials Project or the Crystallography Open Database and relaxing it with the learned potential PET-OMat", "space_group": "P31c", "cell": {"a": 5.362, "c": 9.046}, "sites": [["Rb", "2a", 0, 0, 0], ["Ga", "2b", "1/3", "2/3", 0.1926], ["Si", "2b", "1/3", "2/3", 0.808], ["O", "2b", "1/3", "2/3", 0.9884], ["O", "6c", 0.0248, 0.3979, 0.7497]]}}, "values": {"formation_energy_eV_per_atom": -2.552, "energy_above_hull_meV_per_atom": 6, "cohesive_energy_eV_per_atom": 5.35, "band_gap_eV": 4.71, "gap_is_direct": true, "least_direct_gap_eV": 4.71, "density_g_per_cm3": 3.79, "volume_Å3_per_atom": 15.46, "magnetic_order": "none", "dimensions_of_bonding": 3, "is_polar": true, "nearest_neighbours_Å": {"Si–O": 1.62, "Ga–O": 1.82, "Rb–O": 3.02}, "neighbours": {"Rb": "9 O (6 at 3.02 and 3 at 3.05 Å)", "Ga": "4 O (3 at 1.82 and 1 at 1.83 Å) [GaO₄ tetrahedron]", "Si": "4 O (1 at 1.62 and 3 at 1.63 Å) [SiO₄ tetrahedron]", "O1": "1 Si at 1.62 Å, 1 Ga at 1.83 Å (Si–O–Ga 180°) and 3 Rb at 3.05 Å", "O2": "1 Si at 1.63 Å, 1 Ga at 1.82 Å (Si–O–Ga 138°) and 2 Rb at 3.02 Å"}, "shortest_distances_of_other_pairs_Å": {"Ga–Si": 3.22, "Rb–Si": 3.5, "Rb–Ga": 3.5}, "lowest_mixture_of_other_formulas": [{"formula": "Rb2Ga2Si3O10", "space_group": "C2", "share_of_atoms": 0.809, "formation_energy_eV_per_atom": -2.653, "structure_is_by_analogy": true}, {"formula": "RbGaO2", "space_group": "Pbca", "share_of_atoms": 0.191, "formation_energy_eV_per_atom": -2.013, "structure_is_by_analogy": true}], "energy_above_that_mixture_meV_per_atom": -21}, "notes_on_the_results": {"notes": ["Through its 4 O, Ga shares corners with 4 Si. Through its 4 O, Si shares corners with 4 Ga. That count leaves out Rb.", "The crystal lies 6 meV per atom above another structure of this formula, one built by analogy with a form of RbAlSiO₄, in space group Pna2_1. That structure has a formation energy of −2.558 eV per atom and 15.7 Å³ per atom, and is listed with 28 atoms in its primitive cell. On its own mesh of k-points, that structure's gap is 4.7 eV in r²SCAN.", "No moments survive from a start with parallel spins.", "The band gap is direct, at Γ."]}, "run_times": {"relaxation_and_ground_state": ["The learned potential PET-MAD, first guess at the structure, which DFT may not use (14 atoms): 16 s on 4 vCPUs (AMD EPYC).", "r²SCAN single point, 2 runs (14 atoms): 11 s (48 k-points, spin-polarised) and 20 s (245 k-points) on 4 vCPUs (Intel Xeon).", "r²SCAN relaxation (14 atoms, 48 k-points, 6 steps): 17 s on 4 vCPUs (Intel Xeon).", "r²SCAN single point with band energies, 2 runs (14 atoms, 48 k-points): 11 s (bands at 3 k-points) and 26 s (bands at 51 k-points) on 4 vCPUs (Intel Xeon).", "Together these used 6.7 vCPU-minutes."]}}